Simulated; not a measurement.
{"formula": "HgZn3Se4", "space_group": "Pmn2_1", "property": "point defect", "of": {"defect": "Li on Hg's site"}, "method": {"name": "HSE06 supercell at one k-point, with the atoms held where r²SCAN+rVV10 left them after a search in PBEsol, and corrected for its size", "program": "VASP 6.6.1, with our DFT code for the band gap and the permittivities, and pydefect 0.10.1 for the correction", "known_error": "Only two deep acceptors' levels were checked, which were 0.06 and 0.13 eV deeper than measured."}, "notes": ["Charges from +1 to −1 were calculated, in a supercell of 48 atoms whose images lie 9.7 Å apart. There, at one mean-value k-point, away from Γ, VASP relaxed eight defect structures with PBEsol, and then, with r²SCAN+rVV10, the best at each charge that the defect held. A relaxation stops, often at its first step in the second functional, once it is predicted to gain under 4 meV more in the first or 8 meV in the second, and that gain is counted. One that runs out of steps may have up to 50 meV left. The size correction (after Kumagai and Oba) uses a static permittivity of 10.9 to 11.7 by axis.", "Only the nearest neighbours are listed, so longer bonds may be left out.", "A shallow level's depth isn't the hybrid's own, since the model takes its mass and permittivity from the study in r²SCAN.", "The remaining notes are on the crystal's structure and ground state.", "Without spin–orbit coupling, a narrow gap in r²SCAN+rVV10 of a compound of Sb, Te, Hg or Tl can be too wide as well as too narrow."], "caution": "Some of these results are doubtful; see the notes after them.", "values": {"host_band_gap_eV": 1.69, "stable_charges": [0, -1], "transition_levels": [{"charges": "0/-1", "above_valence_band_eV": 0.06, "below_conduction_band_eV": 1.63, "kind": "shallow acceptor"}]}, "structure": {"cell": {"a": 8.127, "b": 7.031, "c": 6.69}, "sites": [["Hg", "2a", 0, 0.1651, 0], ["Zn", "2a", 0, 0.8261, 0.4948], ["Zn", "4b", 0.2495, 0.3357, 0.4927], ["Se", "2a", 0, 0.161, 0.3953], ["Se", "2a", 0, 0.8109, 0.86], ["Se", "4b", 0.2364, 0.6579, 0.3583]], "relaxed_in": "r²SCAN+rVV10", "starting_structure": "a calculated one from the Alexandria database"}, "ground_state": {"method": "r²SCAN+rVV10", "program": "our DFT code", "energy_above_hull_meV_per_atom": 15, "magnetic_order": "none"}, "notes_on_the_results": {"notes": ["VASP then ran HSE06 on two of the defect's structures and on the perfect cell, with the atoms held. Those are the states that were stable in r²SCAN or might become so, and the hybrid hasn't tested any other charge. The valence-band top is the perfect cell's highest level, moved by r²SCAN's step from its k-point to the true top, and the gap of 1.7 eV is HSE06's by our DFT code. These values leave out spin–orbit coupling, which narrows the ground state's gap by 0.10 eV.", "As the Fermi level rises through the gap, the defect's charge goes from 0 to −1. (0/−1) is shallow: no deeper state of its hole was found, and a hydrogen-like model with a calculated band mass of 0.57 free-electron masses binds it by roughly 0.062 eV. No positive state was found to be stable in the gap.", "Counting from the valence-band top, the study from r²SCAN+rVV10's energies, in the same gap, has (0/−1) shallow, about 0.062 eV from the valence-band top by a hydrogen-like model.", "At a charge of −1, it has 4 Se at 2.54 Å, where Hg had 4 Se at 2.65 Å.", "In HSE06 some of the charge is in a band at a charge of 0, so that state is left out.", "These further numbers aren't settled. A state at a charge of 0 isn't counted, since some of the charge is in a band. If it is counted, then by HSE06's own states, at 0 and −1, (0/−1) lies 0.09 eV above the valence-band top. The energy of so spread a hole depends on the cell. At its one k-point, the perfect crystal's highest filled level lies 0.19 eV below the valence-band top, and the hole gains up to 0.11 eV by exchange with itself."]}, "run_times": {"this_property": ["Our DFT code, r²SCAN single point, 2 runs (16 atoms): 26 s (36 k-points) and 62 s (96 k-points) on 4 vCPUs (Intel Xeon).", "Our DFT code, r²SCAN single point with band energies (16 atoms, 36 k-points, bands at 72 k-points): 19 s on 16 vCPUs (AMD EPYC).", "Our DFT code, r²SCAN single point with band energies, 2 runs (16 atoms): 12 s (36 k-points, bands at 5 k-points) and 51 s (54 k-points, bands at 4 k-points) on 4 vCPUs.", "Our DFT code, HSE06 single point (16 atoms, 54 k-points): 4.9 min on 16 vCPUs (AMD EPYC).", "Our DFT code, r²SCAN DFPT Γ-point phonons, permittivity and Born charges with their ground state (16 atoms, 72 k-points, 150-point k-mesh for the density and further k-points of its own for the field's response): 16 min on 4 vCPUs (Intel Xeon 6975P-C).", "pydefect, finite-size charge corrections, 8 runs: 2 to 3 s each on 4 vCPUs (AMD EPYC), summing to 21 s.", "Its runs, timed or not, include those on the perfect crystal, and the semilocal search for the defect's structures."]}}